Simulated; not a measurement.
{"formula": "PrZr2F11", "space_group": "Ibam", "property": "electronic permittivity and Born charges", "method": {"name": "HSE06 perturbation theory, with the ions held, on the structure from r²SCAN", "program": "our DFT code", "known_error": "In our tests of HSE06 on 19 crystals without moments, the electronic permittivity was typically 2% from the measured one, and at worst 35% too low, but no tested crystal had 4f in the core."}, "notes": ["The indices and the reflectance, at normal incidence, hold well below the gap and above the vibrations, and the polarisability is by Clausius and Mossotti's relation. A single permittivity is a mean over directions, and the single index and the reflectance follow from the mean electronic permittivity. The principal indices are listed lowest first, and the birefringence is their spread.", "Tensors have x along a and y in the plane of a and b, and a Born tensor is that of the atom at its site's listed position, with a row for each direction of the field. An element's sites are numbered in the structure's order.", "The structure's stability wasn't tested in HSE06.", "The remaining notes are on the crystal's structure and ground state.", "Pr is calculated as trivalent, with its 4f electrons held in the core, so their moment and levels are left out. Its PAW file is pslibrary's, regenerated with an added f projector that was set by agreement with VASP.", "Pr's filled 4f level can really lie above the anions' bands, and narrow the gap greatly.", "The gap in r²SCAN is usually too narrow, unless a real 4f level lies inside it."], "values": {"electronic_permittivity": 2.23, "refractive_index": 1.49, "principal_refractive_indices": [1.472, 1.5, 1.503], "birefringence": 0.031, "reflectance_below_the_gap": 0.039, "electronic_polarisability_Å3_per_formula_unit": 15.0, "electronic_permittivity_tensor": [[2.25, 0, 0], [0, 2.26, 0], [0, 0, 2.17]], "born_charges_e": [{"site": "Pr", "mean": 4.17, "tensor": [[3.96, 0, 0], [0, 4.33, 0], [0, 0, 4.22]]}, {"site": "Zr", "mean": 4.93, "tensor": [[5.28, 0.21, 0], [0.19, 5.09, 0], [0, 0, 4.43]]}, {"site": "F1", "mean": -1.33, "tensor": [[-1.2, -0.95, 0], [-0.91, -2.26, 0], [0, 0, -0.51]]}, {"site": "F2", "mean": -1.28, "tensor": [[-2.41, -0.62, 0], [-0.57, -0.85, 0], [0, 0, -0.57]]}, {"site": "F3", "mean": -1.27, "tensor": [[-0.78, -0.35, 0.29], [-0.28, -1.56, 0.84], [0.22, 0.88, -1.45]]}, {"site": "F4", "mean": -1.27, "tensor": [[-1.34, -0.45, -0.69], [-0.5, -1.07, -0.55], [-0.74, -0.52, -1.4]]}]}, "structure": {"cell": {"a": 7.801, "b": 10.098, "c": 11.017}, "sites": [["Pr", "4a", 0, 0, 0.25], ["Zr", "8j", 0.1329, 0.3193, 0], ["F", "4d", 0.5, 0, 0], ["F", "8j", 0.13, 0.7193, 0], ["F", "16k", 0.1028, 0.1858, 0.1365], ["F", "16k", 0.2353, 0.0766, 0.3714]], "relaxed_in": "r²SCAN", "starting_structure": "a measured one from the Crystallography Open Database"}, "ground_state": {"method": "r²SCAN", "program": "our DFT code", "energy_above_hull_meV_per_atom": 10, "magnetic_order_without_4f_moments": "none"}, "run_times": {"this_property": ["Our DFT code, HSE06 single point (28 atoms, 2×2×2 k-mesh): 37 s on 16 vCPUs (AMD EPYC).", "Our DFT code, HSE06 DFPT permittivity and Born charges with their ground state (28 atoms, 2×2×2 k-mesh): 9.7 min on 16 vCPUs (AMD EPYC).", "Together these used 2.7 vCPU-hours."]}}